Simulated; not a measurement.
{"formula": "Rb3Sm2YO6", "space_group": "C2/m", "property": "electric field gradients and quadrupole couplings", "method": {"name": "r²SCAN", "program": "our DFT code", "known_error": "In our tests on 74 crystals, 83 quadrupole couplings of various elements lay typically 10% from the measured ones, and within 25% four times in five, though small ones can be far off."}, "notes": ["The gradients are for atoms at rest. Vzz is the tensor's principal value of largest size. A coupling is the size of eQVzz/h, for the isotope's tabulated quadrupole moment Q (Stone, IAEA, INDC(NDS)-0833, 2021). A site's number counts its element's sites in the structure's order.", "Any hyperfine field from the 4f moments of Sm is left out.", "The remaining notes are on the crystal's structure and ground state.", "Sm is calculated as trivalent, with its 4f electrons held in the core, so their moment and levels are left out. Its PAW file is pslibrary's, regenerated with an added f projector that was set by agreement with VASP.", "Sm's empty 4f level may really lie below the conduction band, and narrow the gap.", "The gap in r²SCAN is usually too narrow, unless a real 4f level lies inside it."], "values": {"sites": {"Rb1": {"Vzz_1e21_V_per_m2": -11.6, "asymmetry": 0.02, "Vzz_axis": "at 42° to its shortest bond (to O)", "isotope": "87Rb", "quadrupole_coupling_size_MHz": 37.3, "highest_NQR_line_MHz": 18.7}, "Rb2": {"Vzz_1e21_V_per_m2": -11.5, "asymmetry": 0.01, "Vzz_axis": "at 42° to its shortest bond (to O)", "isotope": "87Rb", "quadrupole_coupling_size_MHz": 37.1, "highest_NQR_line_MHz": 18.6}, "Sm": {"Vzz_1e21_V_per_m2": null}, "Y": {"Vzz_1e21_V_per_m2": 7.8, "asymmetry": 0.0}, "O1": {"Vzz_1e21_V_per_m2": 0.46, "asymmetry": 0.5, "isotope": "17O", "quadrupole_coupling_size_MHz": 0.286, "highest_NQR_line_MHz": 0.082}, "O2": {"Vzz_1e21_V_per_m2": 0.47, "asymmetry": 0.49, "isotope": "17O", "quadrupole_coupling_size_MHz": 0.293, "highest_NQR_line_MHz": 0.084}}}, "structure": {"cell": {"a": 6.146, "b": 10.646, "c": 6.844, "beta": 107.42}, "sites": [["Rb", "2a", 0, 0, 0], ["Rb", "4g", 0, 0.3339, 0], ["Sm", "4h", 0, 0.1667, 0.5], ["Y", "2d", 0, 0.5, 0.5], ["O", "4i", 0.2328, 0, 0.6786], ["O", "8j", 0.2228, 0.3367, 0.6785]], "relaxed_in": "r²SCAN", "starting_structure": "a calculated one from the Alexandria database"}, "ground_state": {"method": "r²SCAN", "program": "our DFT code", "energy_above_hull_meV_per_atom": 2, "magnetic_order_without_4f_moments": "none"}, "notes_on_the_results": {"notes": ["In 10²¹ V/m², Vzz comes out as +18.5 (asymmetry 0.00) at Sm. That isn't given as a value, since the 4f electrons are frozen as a round shell, which leaves out their own gradient."]}, "run_times": {"this_property": ["Our DFT code, r²SCAN single point with electric field gradients (12 atoms, 180 k-points): 18 s on 4 vCPUs (Intel Xeon)."]}}